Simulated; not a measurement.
{"material": "amorphous Al₀.₅B₀.₅O₀.₃₃N₀.₇₈ on 4H-SiC", "family": "amorphous insulators on GaN and silicon carbide", "design": {"channel": "4H-SiC", "host": "B", "guest": "Al", "share": 0.5, "nitrogen": 0.7}, "what": "one periodic stack of amorphous Al₀.₅B₀.₅O₀.₃₃N₀.₇₈ and 4H-SiC(0001), with two interfaces", "formula": "Al32B32C120H24N56O24Si120", "method": "Quenched from the melt with the learned potential PET-MAD, and partly relaxed in r²SCAN with the channel's inner planes held. The barriers use this stack's line-up, HSE06 edges for the channel, and dielectric-dependent PBE0 edges for the vibrating glass. The channel is two mirrored halves, whose backs are capped with hydrogen and face each other across a gap.", "check_against_measurements": {"summary": "Barriers for holes were compared with 18 photoemission values from three groups, mostly of simple oxides on GaN. A change of insulator within one group's values was 0.63 eV off, against 1.03 eV for predicting no change, but among the metal oxides alone it was hardly better than predicting no change. Barriers for electrons failed the same check (1.6 eV off, no better than no change), and oxynitrides, the interface's own dipole and the other properties are unchecked.", "properties": {"barrier for holes": {"bar": "missed, with an error in a change of 0.63 eV, where 0.5 was allowed and predicting no change gives 1.03", "least_change_taken_as_resolved": "0.65 eV"}}, "failed": {"barrier for electrons": "an error in a change of 1.63 eV, against a bar of 0.50 and 1.60 for predicting no change"}}, "known_limit": "Against 12 measured cases on GaN and SiC, ten of this method's conduction edges were within about 0.8 eV, as often high as low. MgO's was about 3 eV too low, and that of an oxide of Al and Ti 1.5 eV too high. So a change in the barrier for electrons between insulators was no better than predicting none.", "caveats": ["By our own rule, a cell is partly crystallised if its cations' strongest Bragg peak is over half a perfect crystal's. Glassy ones have 0.15 to 0.4 of it, and some lie between.", "The hybrid's gaps of these glasses can miss those of real films by about 2 eV either way. Silica's is 9.9 eV against a measured 8.9 (Afanas'ev and Stesmans, 2000), and MgO's barriers on GaN are 2.3 eV for holes and 0.1 for electrons, against a measured 1.2 and 2.8 (Supardan and colleagues, 2019)."], "quench_ps": 13.8, "partly_crystallised": false, "strongest_bragg_peak_of_the_cations": 0.158, "barriers_ev": {"electrons": 0.495, "holes": 1.635}, "r2scan_gap_at_one_k_point_ev": 1.818, "largest_force_left_ev_angstrom": 0.109, "structure_from_learned_potential": {"lattice_angstrom": [[9.228, 5.328, 0.0], [-9.228, 5.328, 0.0], [0.0, 0.0, 45.907]], "sites_fractional": [["Si", 0.001, 0.5003, 0.5945], ["Si", 0.1671, 0.8366, 0.599], ["Si", 0.9914, 0.9951, 0.597], ["Si", 0.1621, 0.3272, 0.5963], ["Si", 0.342, 0.6649, 0.5987], ["Si", 0.3252, 0.1614, 0.597], ["Si", 0.4935, 0.4951, 0.5952], ["Si", 0.6668, 0.8349, 0.5979], ["Si", 0.4946, 0.9963, 0.5974], ["Si", 0.6604, 0.329, 0.5962], ["Si", 0.834, 0.6637, 0.597], ["Si", 0.8203, 0.1678, 0.5974], ["C", 0.1711, 0.6686, 0.5849], ["C", 0.3308, 0.9978, 0.5834], ["C", 0.1592, 0.161, 0.5828], ["C", 0.3284, 0.4954, 0.5827], ["C", 0.5009, 0.8328, 0.5834], ["C", 0.4954, 0.3305, 0.5828], ["C", 0.6653, 0.6657, 0.5846], ["C", 0.8283, 0.0025, 0.5842], ["C", 0.6589, 0.1637, 0.5825], ["C", 0.8313, 0.4969, 0.5829], ["C", 0.9973, 0.8309, 0.5831], ["C", 0.9939, 0.3294, 0.5834], ["Si", 0.1684, 0.668, 0.5428], ["Si", 0.3326, 0.9993, 0.5425], ["Si", 0.1654, 0.1654, 0.5421], ["Si", 0.3323, 0.4993, 0.5419], ["Si", 0.5002, 0.8332, 0.5424], ["Si", 0.4989, 0.3324, 0.542], ["Si", 0.6668, 0.6671, 0.5425], ["Si", 0.8322, 0.0008, 0.5425], ["Si", 0.6653, 0.1658, 0.5418], ["Si", 0.833, 0.4997, 0.5418], ["Si", 1.0, 0.8331, 0.5424], ["Si", 0.9984, 0.332, 0.542], ["C", 0.1667, 0.5, 0.5285], ["C", 0.3333, 0.8333, 0.5285], ["C", 0.1667, 1.0, 0.5285], ["C", 0.3333, 0.3333, 0.5285], ["C", 0.5, 0.6667, 0.5285], ["C", 0.5, 0.1667, 0.5285], ["C", 0.6667, 0.5, 0.5285], ["C", 0.8333, 0.8333, 0.5285], ["C", 0.6667, 1.0, 0.5285], ["C", 0.8333, 0.3333, 0.5285], ["C", 0.0, 0.6667, 0.5285], ["C", 0.0, 0.1667, 0.5285], ["Si", 0.1667, 0.5, 0.4873], ["Si", 0.3333, 0.8333, 0.4873], ["Si", 0.1667, 1.0, 0.4873], ["Si", 0.3333, 0.3333, 0.4873], ["Si", 0.5, 0.6667, 0.4873], ["Si", 0.5, 0.1667, 0.4873], ["Si", 0.6667, 0.5, 0.4873], ["Si", 0.8333, 0.8333, 0.4873], ["Si", 0.6667, 1.0, 0.4873], ["Si", 0.8333, 0.3333, 0.4873], ["Si", 0.0, 0.6667, 0.4873], ["Si", 0.0, 0.1667, 0.4873], ["C", 0.1667, 0.6667, 0.4735], ["C", 0.3333, 0.0, 0.4735], ["C", 0.1667, 0.1667, 0.4735], ["C", 0.3333, 0.5, 0.4735], ["C", 0.5, 0.8333, 0.4735], ["C", 0.5, 0.3333, 0.4735], ["C", 0.6667, 0.6667, 0.4735], ["C", 0.8333, 0.0, 0.4735], ["C", 0.6667, 0.1667, 0.4735], ["C", 0.8333, 0.5, 0.4735], ["C", 0.0, 0.8333, 0.4735], ["C", 0.0, 0.3333, 0.4735], ["Si", 0.1667, 0.6667, 0.4324], ["Si", 0.3333, 0.0, 0.4324], ["Si", 0.1667, 0.1667, 0.4324], ["Si", 0.3333, 0.5, 0.4324], ["Si", 0.5, 0.8333, 0.4324], ["Si", 0.5, 0.3333, 0.4324], ["Si", 0.6667, 0.6667, 0.4324], ["Si", 0.8333, 0.0, 0.4324], ["Si", 0.6667, 0.1667, 0.4324], ["Si", 0.8333, 0.5, 0.4324], ["Si", 0.0, 0.8333, 0.4324], ["Si", 0.0, 0.3333, 0.4324], ["C", 1.0, 0.5, 0.4188], ["C", 0.1667, 0.8333, 0.4188], ["C", 0.0, 0.0, 0.4188], ["C", 0.1667, 0.3333, 0.4188], ["C", 0.3333, 0.6667, 0.4188], ["C", 0.3333, 0.1667, 0.4188], ["C", 0.5, 0.5, 0.4188], ["C", 0.6667, 0.8333, 0.4188], ["C", 0.5, 1.0, 0.4188], ["C", 0.6667, 0.3333, 0.4188], ["C", 0.8333, 0.6667, 0.4188], ["C", 0.8333, 0.1667, 0.4188], ["Si", 1.0, 0.5, 0.3776], ["Si", 0.1667, 0.8333, 0.3776], ["Si", 0.0, 0.0, 0.3776], ["Si", 0.1667, 0.3333, 0.3776], ["Si", 0.3333, 0.6667, 0.3776], ["Si", 0.3333, 0.1667, 0.3776], ["Si", 0.5, 0.5, 0.3776], ["Si", 0.6667, 0.8333, 0.3776], ["Si", 0.5, 1.0, 0.3776], ["Si", 0.6667, 0.3333, 0.3776], ["Si", 0.8333, 0.6667, 0.3776], ["Si", 0.8333, 0.1667, 0.3776], ["C", 0.1667, 0.6667, 0.3638], ["C", 0.3333, 0.0, 0.3638], ["C", 0.1667, 0.1667, 0.3638], ["C", 0.3333, 0.5, 0.3638], ["C", 0.5, 0.8333, 0.3638], ["C", 0.5, 0.3333, 0.3638], ["C", 0.6667, 0.6667, 0.3638], ["C", 0.8333, 0.0, 0.3638], ["C", 0.6667, 0.1667, 0.3638], ["C", 0.8333, 0.5, 0.3638], ["C", 0.0, 0.8333, 0.3638], ["C", 0.0, 0.3333, 0.3638], ["H", 0.1667, 0.6667, 0.3405], ["H", 0.3333, 0.0, 0.3405], ["H", 0.1667, 0.1667, 0.3405], ["H", 0.3333, 0.5, 0.3405], ["H", 0.5, 0.8333, 0.3405], ["H", 0.5, 0.3333, 0.3405], ["H", 0.6667, 0.6667, 0.3405], ["H", 0.8333, 0.0, 0.3405], ["H", 0.6667, 0.1667, 0.3405], ["H", 0.8333, 0.5, 0.3405], ["H", 0.0, 0.8333, 0.3405], ["H", 0.0, 0.3333, 0.3405], ["Si", 0.0007, 0.5059, 0.0007], ["Si", 0.1737, 0.8481, 0.9965], ["Si", 0.9998, 0.002, 0.9999], ["Si", 0.1716, 0.3416, 0.9995], ["Si", 0.3332, 0.6732, 0.9992], ["Si", 0.3419, 0.1796, 0.9994], ["Si", 0.5044, 0.5068, 0.9986], ["Si", 0.6666, 0.8339, 0.0018], ["Si", 0.5049, 0.0082, 0.0022], ["Si", 0.678, 0.3442, 0.9998], ["Si", 0.8397, 0.6719, 0.0015], ["Si", 0.84, 0.1684, 0.9966], ["C", 0.1676, 0.6749, 0.0124], ["C", 0.3383, 0.0106, 0.0134], ["C", 0.1693, 0.1718, 0.0124], ["C", 0.3373, 0.5063, 0.0132], ["C", 0.5003, 0.837, 0.0146], ["C", 0.5076, 0.3417, 0.0131], ["C", 0.6689, 0.6682, 0.0141], ["C", 0.8353, 0.0031, 0.014], ["C", 0.6757, 0.1739, 0.0129], ["C", 0.8388, 0.5063, 0.0152], ["C", 0.0064, 0.8406, 0.0136], ["C", 0.0032, 0.3373, 0.0121], ["Si", 0.1668, 0.6687, 0.0541], ["Si", 0.3336, 0.0019, 0.0546], ["Si", 0.1671, 0.1673, 0.0544], ["Si", 0.3341, 0.5011, 0.0545], ["Si", 0.4997, 0.8334, 0.0552], ["Si", 0.5013, 0.3348, 0.0545], ["Si", 0.6663, 0.6661, 0.055], ["Si", 0.8337, 0.0008, 0.0548], ["Si", 0.669, 0.1681, 0.0544], ["Si", 0.8342, 0.5009, 0.0555], ["Si", 0.0017, 0.8348, 0.0546], ["Si", 0.0003, 0.3334, 0.0542], ["C", 0.1667, 0.5, 0.0684], ["C", 0.3333, 0.8333, 0.0684], ["C", 0.1667, 1.0, 0.0684], ["C", 0.3333, 0.3333, 0.0684], ["C", 0.5, 0.6667, 0.0684], ["C", 0.5, 0.1667, 0.0684], ["C", 0.6667, 0.5, 0.0684], ["C", 0.8333, 0.8333, 0.0684], ["C", 0.6667, 1.0, 0.0684], ["C", 0.8333, 0.3333, 0.0684], ["C", 0.0, 0.6667, 0.0684], ["C", 0.0, 0.1667, 0.0684], ["Si", 0.1667, 0.5, 0.1097], ["Si", 0.3333, 0.8333, 0.1097], ["Si", 0.1667, 1.0, 0.1097], ["Si", 0.3333, 0.3333, 0.1097], ["Si", 0.5, 0.6667, 0.1097], ["Si", 0.5, 0.1667, 0.1097], ["Si", 0.6667, 0.5, 0.1097], ["Si", 0.8333, 0.8333, 0.1097], ["Si", 0.6667, 1.0, 0.1097], ["Si", 0.8333, 0.3333, 0.1097], ["Si", 0.0, 0.6667, 0.1097], ["Si", 0.0, 0.1667, 0.1097], ["C", 0.1667, 0.6667, 0.1234], ["C", 0.3333, 0.0, 0.1234], ["C", 0.1667, 0.1667, 0.1234], ["C", 0.3333, 0.5, 0.1234], ["C", 0.5, 0.8333, 0.1234], ["C", 0.5, 0.3333, 0.1234], ["C", 0.6667, 0.6667, 0.1234], ["C", 0.8333, 0.0, 0.1234], ["C", 0.6667, 0.1667, 0.1234], ["C", 0.8333, 0.5, 0.1234], ["C", 0.0, 0.8333, 0.1234], ["C", 0.0, 0.3333, 0.1234], ["Si", 0.1667, 0.6667, 0.1646], ["Si", 0.3333, 0.0, 0.1646], ["Si", 0.1667, 0.1667, 0.1646], ["Si", 0.3333, 0.5, 0.1646], ["Si", 0.5, 0.8333, 0.1646], ["Si", 0.5, 0.3333, 0.1646], ["Si", 0.6667, 0.6667, 0.1646], ["Si", 0.8333, 0.0, 0.1646], ["Si", 0.6667, 0.1667, 0.1646], ["Si", 0.8333, 0.5, 0.1646], ["Si", 0.0, 0.8333, 0.1646], ["Si", 0.0, 0.3333, 0.1646], ["C", 1.0, 0.5, 0.1781], ["C", 0.1667, 0.8333, 0.1781], ["C", 0.0, 0.0, 0.1781], ["C", 0.1667, 0.3333, 0.1781], ["C", 0.3333, 0.6667, 0.1781], ["C", 0.3333, 0.1667, 0.1781], ["C", 0.5, 0.5, 0.1781], ["C", 0.6667, 0.8333, 0.1781], ["C", 0.5, 1.0, 0.1781], ["C", 0.6667, 0.3333, 0.1781], ["C", 0.8333, 0.6667, 0.1781], ["C", 0.8333, 0.1667, 0.1781], ["Si", 1.0, 0.5, 0.2194], ["Si", 0.1667, 0.8333, 0.2194], ["Si", 0.0, 0.0, 0.2194], ["Si", 0.1667, 0.3333, 0.2194], ["Si", 0.3333, 0.6667, 0.2194], ["Si", 0.3333, 0.1667, 0.2194], ["Si", 0.5, 0.5, 0.2194], ["Si", 0.6667, 0.8333, 0.2194], ["Si", 0.5, 1.0, 0.2194], ["Si", 0.6667, 0.3333, 0.2194], ["Si", 0.8333, 0.6667, 0.2194], ["Si", 0.8333, 0.1667, 0.2194], ["C", 0.1667, 0.6667, 0.2331], ["C", 0.3333, 0.0, 0.2331], ["C", 0.1667, 0.1667, 0.2331], ["C", 0.3333, 0.5, 0.2331], ["C", 0.5, 0.8333, 0.2331], ["C", 0.5, 0.3333, 0.2331], ["C", 0.6667, 0.6667, 0.2331], ["C", 0.8333, 0.0, 0.2331], ["C", 0.6667, 0.1667, 0.2331], ["C", 0.8333, 0.5, 0.2331], ["C", 0.0, 0.8333, 0.2331], ["C", 0.0, 0.3333, 0.2331], ["H", 0.1667, 0.6667, 0.2564], ["H", 0.3333, 0.0, 0.2564], ["H", 0.1667, 0.1667, 0.2564], ["H", 0.3333, 0.5, 0.2564], ["H", 0.5, 0.8333, 0.2564], ["H", 0.5, 0.3333, 0.2564], ["H", 0.6667, 0.6667, 0.2564], ["H", 0.8333, 0.0, 0.2564], ["H", 0.6667, 0.1667, 0.2564], ["H", 0.8333, 0.5, 0.2564], ["H", 0.0, 0.8333, 0.2564], ["H", 0.0, 0.3333, 0.2564], ["O", 0.5049, 0.9908, 0.6328], ["Al", 0.9918, 0.9472, 0.7095], ["B", 0.8443, 0.4492, 0.9496], ["Al", 0.5217, 0.2182, 0.8146], ["N", 0.4736, 0.2966, 0.7834], ["O", 0.9808, 0.4951, 0.9643], ["N", 0.8293, 0.3189, 0.8816], ["N", 0.2772, 0.8092, 0.8128], ["Al", 0.593, 0.1331, 0.7086], ["Al", 0.491, 0.7684, 0.7206], ["O", 0.0075, 0.4986, 0.6316], ["N", 0.2057, 0.6983, 0.9113], ["N", 0.5715, 0.0594, 0.8829], ["N", 0.3115, 0.2135, 0.7411], ["B", 0.2447, 0.2174, 0.8925], ["Al", 0.1557, 0.0089, 0.65], ["N", 0.8906, 0.9317, 0.8721], ["O", 0.4889, 0.4849, 0.6317], ["N", 0.3281, 0.6765, 0.9619], ["B", 0.9355, 0.6491, 0.7017], ["N", 0.0283, 0.9304, 0.7493], ["N", 0.7027, 0.3733, 0.9628], ["B", 0.7365, 0.9501, 0.8163], ["N", 0.8206, 0.9842, 0.79], ["B", 0.0893, 0.8563, 0.7673], ["B", 0.6063, 0.6327, 0.766], ["Al", 0.3522, 0.863, 0.9424], ["N", 0.356, 0.0682, 0.8291], ["N", 0.6633, 0.8256, 0.9643], ["Al", 0.4914, 0.6895, 0.9423], ["N", 0.1318, 0.1196, 0.9146], ["N", 0.7695, 0.7489, 0.9142], ["Al", 0.2875, 0.2282, 0.7033], ["N", 0.34, 0.7203, 0.8623], ["B", 0.3278, 0.5049, 0.697], ["N", 0.0822, 0.2012, 0.7822], ["Al", 0.5345, 0.4161, 0.8716], ["N", 0.2274, 0.1412, 0.8654], ["N", 0.191, 0.3477, 0.9601], ["O", 0.9861, 0.9915, 0.9632], ["N", 0.2267, 0.3691, 0.7032], ["B", 0.4758, 0.3933, 0.8043], ["N", 0.6102, 0.7971, 0.8218], ["N", 0.3525, 0.222, 0.9605], ["B", 0.7876, 0.2978, 0.7966], ["N", 0.6274, 0.9641, 0.6947], ["Al", 0.5423, 0.3417, 0.9414], ["B", 0.8411, 0.9203, 0.6487], ["N", 0.0479, 0.7067, 0.7665], ["B", 0.7964, 0.9771, 0.8621], ["O", 0.8444, 0.6813, 0.9664], ["Al", 0.825, 0.8182, 0.9507], ["N", 0.9747, 0.9807, 0.6345], ["O", 0.9665, 0.7831, 0.696], ["N", 0.8012, 0.1881, 0.638], ["N", 0.3694, 0.3591, 0.8974], ["Al", 0.6393, 0.9874, 0.6527], ["B", 0.9402, 0.1352, 0.7923], ["Al", 0.2334, 0.0478, 0.9395], ["N", 0.3146, 0.1627, 0.6335], ["N", 0.6671, 0.8857, 0.8811], ["B", 0.735, 0.3855, 0.8927], ["N", 0.8479, 0.6494, 0.6345], ["Al", 0.072, 0.9836, 0.8825], ["B", 0.3015, 0.7671, 0.8385], ["O", 0.7551, 0.6801, 0.7647], ["B", 0.3342, 0.3549, 0.9575], ["Al", 0.8614, 0.5759, 0.7592], ["Al", 0.6611, 0.9921, 0.9505], ["Al", 0.5241, 0.7425, 0.8591], ["Al", 0.2162, 0.7073, 0.7757], ["O", 0.386, 0.6646, 0.6326], ["N", 0.8434, 0.1479, 0.9587], ["N", 0.6862, 0.8465, 0.6376], ["Al", 0.8534, 0.1549, 0.7466], ["O", 0.8458, 0.9422, 0.6799], ["O", 0.6902, 0.1598, 0.7437], ["N", 0.6577, 0.5829, 0.6771], ["N", 0.1582, 0.8419, 0.6362], ["O", 0.0092, 0.3497, 0.6826], ["N", 0.6453, 0.318, 0.6336], ["Al", 0.8458, 0.8823, 0.7601], ["N", 0.4289, 0.6375, 0.6906], ["O", 0.455, 0.3121, 0.6848], ["O", 0.1459, 0.0663, 0.6877], ["N", 0.452, 0.3334, 0.8349], ["N", 0.5194, 0.8706, 0.9227], ["N", 0.1973, 0.9634, 0.7865], ["Al", 0.6407, 0.4223, 0.7004], ["Al", 0.0251, 0.1955, 0.9396], ["Al", 0.7247, 0.1759, 0.8558], ["N", 0.5275, 0.5498, 0.7941], ["O", 0.3735, 0.0334, 0.9168], ["O", 0.0044, 0.5925, 0.6837], ["Al", 0.476, 0.317, 0.6466], ["B", 0.5054, 0.1242, 0.9013], ["N", 0.3539, 0.7978, 0.7417], ["B", 0.0827, 0.3457, 0.7071], ["N", 0.7891, 0.0586, 0.8386], ["B", 0.5804, 0.9441, 0.8961], ["N", 0.7817, 0.3879, 0.7731], ["O", 0.5128, 0.0057, 0.9665], ["Al", 0.0905, 0.3717, 0.7702], ["N", 0.7176, 0.286, 0.6835], ["B", 0.7616, 0.9659, 0.7008], ["N", 0.2025, 0.8845, 0.9601], ["B", 0.5662, 0.6702, 0.8095], ["O", 0.8938, 0.2489, 0.7872], ["N", 0.8655, 0.4796, 0.9184], ["B", 0.6866, 0.2912, 0.7519], ["O", 0.3978, 0.013, 0.7092], ["N", 0.3384, 0.5769, 0.9082], ["B", 0.363, 0.9057, 0.7261], ["B", 0.3304, 0.1738, 0.8428], ["B", 0.9215, 0.3848, 0.905], ["N", 0.4778, 0.4904, 0.9587], ["Al", 0.9981, 0.332, 0.645], ["O", 0.1444, 0.3258, 0.6316], ["Al", 0.0238, 0.665, 0.6479], ["O", 0.4901, 0.5703, 0.8691], ["N", 0.6979, 0.2428, 0.8202], ["O", 0.0333, 0.3668, 0.918], ["Al", 0.85, 0.641, 0.8988], ["B", 0.7766, 0.8432, 0.8927], ["O", 0.5562, 0.6936, 0.7476], ["N", 0.8316, 0.5329, 0.7198], ["B", 0.3881, 0.4966, 0.8922], ["N", 0.5772, 0.2936, 0.7339], ["Al", 0.8991, 0.4113, 0.7028], ["Al", 0.177, 0.1069, 0.7682], ["B", 0.2725, 0.9478, 0.8104], ["B", 0.4515, 0.2699, 0.7523], ["B", 0.1269, 0.7552, 0.9013], ["Al", 0.1838, 0.5199, 0.9385], ["N", 0.0426, 0.7995, 0.8906], ["O", 0.205, 0.5422, 0.7798], ["N", 0.9985, 0.3359, 0.7325], ["N", 0.5776, 0.2794, 0.9049], ["Al", 0.5196, 0.6447, 0.6541], ["N", 0.8365, 0.9912, 0.7282], ["B", 0.7185, 0.2665, 0.651], ["B", 0.2958, 0.669, 0.8926], ["B", 0.7518, 0.6148, 0.656], ["N", 0.726, 0.5011, 0.8751]]}, "structure_after_r2scan": {"lattice_angstrom": [[9.228, 5.328, 0.0], [-9.228, 5.328, 0.0], [0.0, 0.0, 45.907]], "sites_fractional": [["Si", 0.0003, 0.4987, 0.5948], ["Si", 0.166, 0.8342, 0.5992], ["Si", 0.9911, 0.9935, 0.5969], ["Si", 0.1621, 0.3265, 0.5964], ["Si", 0.3398, 0.6635, 0.5984], ["Si", 0.3245, 0.1598, 0.5972], ["Si", 0.4928, 0.4934, 0.5953], ["Si", 0.6657, 0.8321, 0.5974], ["Si", 0.4943, 0.9947, 0.5974], ["Si", 0.66, 0.3274, 0.5964], ["Si", 0.8331, 0.6615, 0.5971], ["Si", 0.8199, 0.1659, 0.5973], ["C", 0.1698, 0.6667, 0.5849], ["C", 0.3304, 0.9964, 0.5836], ["C", 0.1591, 0.1602, 0.5829], ["C", 0.3282, 0.4943, 0.5827], ["C", 0.4999, 0.8312, 0.5833], ["C", 0.495, 0.3292, 0.583], ["C", 0.6644, 0.6635, 0.5845], ["C", 0.8279, 0.0008, 0.5841], ["C", 0.6586, 0.1623, 0.5825], ["C", 0.8308, 0.4953, 0.583], ["C", 0.9967, 0.8295, 0.5831], ["C", 0.9938, 0.3285, 0.5834], ["Si", 0.1681, 0.6677, 0.5428], ["Si", 0.3326, 0.999, 0.5425], ["Si", 0.1653, 0.1651, 0.5421], ["Si", 0.3322, 0.4989, 0.5419], ["Si", 0.5, 0.833, 0.5423], ["Si", 0.4988, 0.332, 0.542], ["Si", 0.6666, 0.6666, 0.5424], ["Si", 0.8322, 0.0006, 0.5423], ["Si", 0.6652, 0.1656, 0.5418], ["Si", 0.8328, 0.4992, 0.5419], ["Si", 0.9999, 0.8327, 0.5424], ["Si", 0.9983, 0.3318, 0.5419], ["C", 0.1667, 0.5, 0.5285], ["C", 0.3333, 0.8333, 0.5285], ["C", 0.1667, 1.0, 0.5285], ["C", 0.3333, 0.3333, 0.5285], ["C", 0.5, 0.6667, 0.5285], ["C", 0.5, 0.1667, 0.5285], ["C", 0.6667, 0.5, 0.5285], ["C", 0.8333, 0.8333, 0.5285], ["C", 0.6667, 1.0, 0.5285], ["C", 0.8333, 0.3333, 0.5285], ["C", 0.0, 0.6667, 0.5285], ["C", 0.0, 0.1667, 0.5285], ["Si", 0.1667, 0.5, 0.4873], ["Si", 0.3333, 0.8333, 0.4873], ["Si", 0.1667, 1.0, 0.4873], ["Si", 0.3333, 0.3333, 0.4873], ["Si", 0.5, 0.6667, 0.4873], ["Si", 0.5, 0.1667, 0.4873], ["Si", 0.6667, 0.5, 0.4873], ["Si", 0.8333, 0.8333, 0.4873], ["Si", 0.6667, 1.0, 0.4873], ["Si", 0.8333, 0.3333, 0.4873], ["Si", 0.0, 0.6667, 0.4873], ["Si", 0.0, 0.1667, 0.4873], ["C", 0.1667, 0.6667, 0.4735], ["C", 0.3333, 0.0, 0.4735], ["C", 0.1667, 0.1667, 0.4735], ["C", 0.3333, 0.5, 0.4735], ["C", 0.5, 0.8333, 0.4735], ["C", 0.5, 0.3333, 0.4735], ["C", 0.6667, 0.6667, 0.4735], ["C", 0.8333, 0.0, 0.4735], ["C", 0.6667, 0.1667, 0.4735], ["C", 0.8333, 0.5, 0.4735], ["C", 0.0, 0.8333, 0.4735], ["C", 0.0, 0.3333, 0.4735], ["Si", 0.1667, 0.6667, 0.4324], ["Si", 0.3333, 0.0, 0.4324], ["Si", 0.1667, 0.1667, 0.4324], ["Si", 0.3333, 0.5, 0.4324], ["Si", 0.5, 0.8333, 0.4324], ["Si", 0.5, 0.3333, 0.4324], ["Si", 0.6667, 0.6667, 0.4324], ["Si", 0.8333, 0.0, 0.4324], ["Si", 0.6667, 0.1667, 0.4324], ["Si", 0.8333, 0.5, 0.4324], ["Si", 0.0, 0.8333, 0.4324], ["Si", 0.0, 0.3333, 0.4324], ["C", 1.0, 0.5, 0.4188], ["C", 0.1667, 0.8333, 0.4188], ["C", 0.0, 0.0, 0.4188], ["C", 0.1667, 0.3333, 0.4188], ["C", 0.3333, 0.6667, 0.4188], ["C", 0.3333, 0.1667, 0.4188], ["C", 0.5, 0.5, 0.4188], ["C", 0.6667, 0.8333, 0.4188], ["C", 0.5, 1.0, 0.4188], ["C", 0.6667, 0.3333, 0.4188], ["C", 0.8333, 0.6667, 0.4188], ["C", 0.8333, 0.1667, 0.4188], ["Si", 1.0, 0.5, 0.3776], ["Si", 0.1667, 0.8333, 0.3776], ["Si", 0.0, 0.0, 0.3776], ["Si", 0.1667, 0.3333, 0.3776], ["Si", 0.3333, 0.6667, 0.3776], ["Si", 0.3333, 0.1667, 0.3776], ["Si", 0.5, 0.5, 0.3776], ["Si", 0.6667, 0.8333, 0.3776], ["Si", 0.5, 1.0, 0.3776], ["Si", 0.6667, 0.3333, 0.3776], ["Si", 0.8333, 0.6667, 0.3776], ["Si", 0.8333, 0.1667, 0.3776], ["C", 0.1667, 0.6667, 0.3638], ["C", 0.3333, 0.0, 0.3638], ["C", 0.1667, 0.1667, 0.3638], ["C", 0.3333, 0.5, 0.3638], ["C", 0.5, 0.8333, 0.3638], ["C", 0.5, 0.3333, 0.3638], ["C", 0.6667, 0.6667, 0.3638], ["C", 0.8333, 0.0, 0.3638], ["C", 0.6667, 0.1667, 0.3638], ["C", 0.8333, 0.5, 0.3638], ["C", 0.0, 0.8333, 0.3638], ["C", 0.0, 0.3333, 0.3638], ["H", 0.1667, 0.6667, 0.3405], ["H", 0.3333, 0.0, 0.3405], ["H", 0.1667, 0.1667, 0.3405], ["H", 0.3333, 0.5, 0.3405], ["H", 0.5, 0.8333, 0.3405], ["H", 0.5, 0.3333, 0.3405], ["H", 0.6667, 0.6667, 0.3405], ["H", 0.8333, 0.0, 0.3405], ["H", 0.6667, 0.1667, 0.3405], ["H", 0.8333, 0.5, 0.3405], ["H", 0.0, 0.8333, 0.3405], ["H", 0.0, 0.3333, 0.3405], ["Si", 0.0001, 0.503, 0.0009], ["Si", 0.1725, 0.8438, 0.9968], ["Si", 0.9986, 0.9983, 0.0001], ["Si", 0.1707, 0.3382, 0.9998], ["Si", 0.3326, 0.67, 0.9994], ["Si", 0.3404, 0.1754, 0.9997], ["Si", 0.5033, 0.5032, 0.9989], ["Si", 0.6662, 0.8314, 0.0019], ["Si", 0.504, 0.0047, 0.0023], ["Si", 0.6771, 0.3409, 0.0004], ["Si", 0.8389, 0.6692, 0.0016], ["Si", 0.8385, 0.1648, 0.9967], ["C", 0.1671, 0.6717, 0.0125], ["C", 0.3376, 0.0071, 0.0135], ["C", 0.1681, 0.1685, 0.0125], ["C", 0.3366, 0.5035, 0.0134], ["C", 0.4999, 0.8345, 0.0146], ["C", 0.5063, 0.3385, 0.0133], ["C", 0.6682, 0.6655, 0.0142], ["C", 0.8348, 0.0007, 0.0141], ["C", 0.6742, 0.1709, 0.013], ["C", 0.8384, 0.5041, 0.0153], ["C", 0.0054, 0.8375, 0.0138], ["C", 0.0024, 0.3346, 0.0122], ["Si", 0.1664, 0.6681, 0.0542], ["Si", 0.3336, 0.0013, 0.0546], ["Si", 0.1666, 0.1664, 0.0544], ["Si", 0.334, 0.5008, 0.0546], ["Si", 0.4996, 0.8329, 0.0552], ["Si", 0.5012, 0.3343, 0.0546], ["Si", 0.6661, 0.6655, 0.0551], ["Si", 0.8335, 0.0003, 0.0548], ["Si", 0.6688, 0.1675, 0.0544], ["Si", 0.8343, 0.5008, 0.0555], ["Si", 0.0015, 0.8341, 0.0546], ["Si", 0.0001, 0.3328, 0.0543], ["C", 0.1667, 0.5, 0.0684], ["C", 0.3333, 0.8333, 0.0684], ["C", 0.1667, 1.0, 0.0684], ["C", 0.3333, 0.3333, 0.0684], ["C", 0.5, 0.6667, 0.0684], ["C", 0.5, 0.1667, 0.0684], ["C", 0.6667, 0.5, 0.0684], ["C", 0.8333, 0.8333, 0.0684], ["C", 0.6667, 1.0, 0.0684], ["C", 0.8333, 0.3333, 0.0684], ["C", 0.0, 0.6667, 0.0684], ["C", 0.0, 0.1667, 0.0684], ["Si", 0.1667, 0.5, 0.1097], ["Si", 0.3333, 0.8333, 0.1097], ["Si", 0.1667, 1.0, 0.1097], ["Si", 0.3333, 0.3333, 0.1097], ["Si", 0.5, 0.6667, 0.1097], ["Si", 0.5, 0.1667, 0.1097], ["Si", 0.6667, 0.5, 0.1097], ["Si", 0.8333, 0.8333, 0.1097], ["Si", 0.6667, 1.0, 0.1097], ["Si", 0.8333, 0.3333, 0.1097], ["Si", 0.0, 0.6667, 0.1097], ["Si", 0.0, 0.1667, 0.1097], ["C", 0.1667, 0.6667, 0.1234], ["C", 0.3333, 0.0, 0.1234], ["C", 0.1667, 0.1667, 0.1234], ["C", 0.3333, 0.5, 0.1234], ["C", 0.5, 0.8333, 0.1234], ["C", 0.5, 0.3333, 0.1234], ["C", 0.6667, 0.6667, 0.1234], ["C", 0.8333, 0.0, 0.1234], ["C", 0.6667, 0.1667, 0.1234], ["C", 0.8333, 0.5, 0.1234], ["C", 0.0, 0.8333, 0.1234], ["C", 0.0, 0.3333, 0.1234], ["Si", 0.1667, 0.6667, 0.1646], ["Si", 0.3333, 0.0, 0.1646], ["Si", 0.1667, 0.1667, 0.1646], ["Si", 0.3333, 0.5, 0.1646], ["Si", 0.5, 0.8333, 0.1646], ["Si", 0.5, 0.3333, 0.1646], ["Si", 0.6667, 0.6667, 0.1646], ["Si", 0.8333, 0.0, 0.1646], ["Si", 0.6667, 0.1667, 0.1646], ["Si", 0.8333, 0.5, 0.1646], ["Si", 0.0, 0.8333, 0.1646], ["Si", 0.0, 0.3333, 0.1646], ["C", 1.0, 0.5, 0.1781], ["C", 0.1667, 0.8333, 0.1781], ["C", 0.0, 0.0, 0.1781], ["C", 0.1667, 0.3333, 0.1781], ["C", 0.3333, 0.6667, 0.1781], ["C", 0.3333, 0.1667, 0.1781], ["C", 0.5, 0.5, 0.1781], ["C", 0.6667, 0.8333, 0.1781], ["C", 0.5, 1.0, 0.1781], ["C", 0.6667, 0.3333, 0.1781], ["C", 0.8333, 0.6667, 0.1781], ["C", 0.8333, 0.1667, 0.1781], ["Si", 1.0, 0.5, 0.2194], ["Si", 0.1667, 0.8333, 0.2194], ["Si", 0.0, 0.0, 0.2194], ["Si", 0.1667, 0.3333, 0.2194], ["Si", 0.3333, 0.6667, 0.2194], ["Si", 0.3333, 0.1667, 0.2194], ["Si", 0.5, 0.5, 0.2194], ["Si", 0.6667, 0.8333, 0.2194], ["Si", 0.5, 1.0, 0.2194], ["Si", 0.6667, 0.3333, 0.2194], ["Si", 0.8333, 0.6667, 0.2194], ["Si", 0.8333, 0.1667, 0.2194], ["C", 0.1667, 0.6667, 0.2331], ["C", 0.3333, 0.0, 0.2331], ["C", 0.1667, 0.1667, 0.2331], ["C", 0.3333, 0.5, 0.2331], ["C", 0.5, 0.8333, 0.2331], ["C", 0.5, 0.3333, 0.2331], ["C", 0.6667, 0.6667, 0.2331], ["C", 0.8333, 0.0, 0.2331], ["C", 0.6667, 0.1667, 0.2331], ["C", 0.8333, 0.5, 0.2331], ["C", 0.0, 0.8333, 0.2331], ["C", 0.0, 0.3333, 0.2331], ["H", 0.1667, 0.6667, 0.2564], ["H", 0.3333, 0.0, 0.2564], ["H", 0.1667, 0.1667, 0.2564], ["H", 0.3333, 0.5, 0.2564], ["H", 0.5, 0.8333, 0.2564], ["H", 0.5, 0.3333, 0.2564], ["H", 0.6667, 0.6667, 0.2564], ["H", 0.8333, 0.0, 0.2564], ["H", 0.6667, 0.1667, 0.2564], ["H", 0.8333, 0.5, 0.2564], ["H", 0.0, 0.8333, 0.2564], ["H", 0.0, 0.3333, 0.2564], ["O", 0.5059, 0.9882, 0.6328], ["Al", 0.9874, 0.9328, 0.7097], ["B", 0.8428, 0.4429, 0.95], ["Al", 0.517, 0.205, 0.8148], ["N", 0.4716, 0.284, 0.7835], ["O", 0.9804, 0.491, 0.9645], ["N", 0.8263, 0.3061, 0.882], ["N", 0.2754, 0.7956, 0.8123], ["Al", 0.5902, 0.1191, 0.7089], ["Al", 0.4879, 0.7538, 0.7214], ["O", 0.0059, 0.4953, 0.6318], ["N", 0.202, 0.6873, 0.9116], ["N", 0.5648, 0.0478, 0.8821], ["N", 0.3059, 0.2022, 0.7418], ["B", 0.2427, 0.2071, 0.8924], ["Al", 0.1546, 0.0052, 0.65], ["N", 0.8879, 0.9222, 0.8723], ["O", 0.4883, 0.4837, 0.632], ["N", 0.3276, 0.6723, 0.962], ["B", 0.9331, 0.6352, 0.7024], ["N", 0.0215, 0.9132, 0.7497], ["N", 0.7023, 0.3693, 0.9634], ["B", 0.7262, 0.9349, 0.8153], ["N", 0.8059, 0.9687, 0.7884], ["B", 0.0857, 0.84, 0.7673], ["B", 0.6029, 0.6176, 0.7667], ["Al", 0.3513, 0.858, 0.9425], ["N", 0.3509, 0.0537, 0.8291], ["N", 0.6625, 0.8219, 0.9644], ["Al", 0.4913, 0.6834, 0.9425], ["N", 0.13, 0.1122, 0.9148], ["N", 0.7616, 0.7394, 0.9143], ["Al", 0.2845, 0.2175, 0.7038], ["N", 0.3326, 0.7071, 0.8625], ["B", 0.3269, 0.4942, 0.6965], ["N", 0.0711, 0.1794, 0.7836], ["Al", 0.5302, 0.4092, 0.8706], ["N", 0.224, 0.1268, 0.8658], ["N", 0.1897, 0.3429, 0.9605], ["O", 0.984, 0.9858, 0.9634], ["N", 0.2245, 0.3601, 0.7035], ["B", 0.4708, 0.3794, 0.8043], ["N", 0.5987, 0.7845, 0.8211], ["N", 0.35, 0.2165, 0.9608], ["B", 0.7832, 0.2833, 0.797], ["N", 0.6276, 0.9567, 0.6943], ["Al", 0.5412, 0.3345, 0.942], ["B", 0.8394, 0.9119, 0.6485], ["N", 0.0453, 0.6909, 0.7668], ["B", 0.7939, 0.9649, 0.8612], ["O", 0.8426, 0.6773, 0.9665], ["Al", 0.8235, 0.8136, 0.9506], ["N", 0.9741, 0.9782, 0.6345], ["O", 0.966, 0.77, 0.6966], ["N", 0.8005, 0.185, 0.6379], ["N", 0.3672, 0.3491, 0.8967], ["Al", 0.6403, 0.9842, 0.6524], ["B", 0.9287, 0.1169, 0.7941], ["Al", 0.2317, 0.041, 0.9398], ["N", 0.3136, 0.1605, 0.6338], ["N", 0.6625, 0.8755, 0.8802], ["B", 0.7304, 0.3728, 0.8937], ["N", 0.847, 0.6485, 0.6347], ["Al", 0.0683, 0.9725, 0.8832], ["B", 0.296, 0.753, 0.8383], ["O", 0.751, 0.6625, 0.7656], ["B", 0.3321, 0.3496, 0.9577], ["Al", 0.8577, 0.5602, 0.7599], ["Al", 0.6596, 0.9874, 0.9502], ["Al", 0.5175, 0.7314, 0.8588], ["Al", 0.2126, 0.6895, 0.776], ["O", 0.3805, 0.6627, 0.6325], ["N", 0.8414, 0.1439, 0.9587], ["N", 0.6844, 0.8412, 0.6373], ["Al", 0.8474, 0.1362, 0.7479], ["O", 0.8424, 0.9262, 0.6797], ["O", 0.6859, 0.1444, 0.7441], ["N", 0.66, 0.5673, 0.6784], ["N", 0.1562, 0.8378, 0.6365], ["O", 0.0051, 0.3373, 0.6828], ["N", 0.6441, 0.3153, 0.634], ["Al", 0.8373, 0.8651, 0.7596], ["N", 0.4307, 0.6273, 0.6906], ["O", 0.451, 0.3013, 0.6853], ["O", 0.142, 0.0563, 0.6882], ["N", 0.4469, 0.3201, 0.8349], ["N", 0.5182, 0.864, 0.9225], ["N", 0.1966, 0.9495, 0.7858], ["Al", 0.638, 0.4061, 0.7006], ["Al", 0.0239, 0.19, 0.9401], ["Al", 0.7219, 0.1636, 0.8561], ["N", 0.5183, 0.535, 0.7941], ["O", 0.3684, 0.0222, 0.9167], ["O", 0.0012, 0.5793, 0.6839], ["Al", 0.4755, 0.3151, 0.6471], ["B", 0.5012, 0.1131, 0.9014], ["N", 0.3513, 0.7823, 0.7425], ["B", 0.0787, 0.3319, 0.7074], ["N", 0.7897, 0.0462, 0.8373], ["B", 0.576, 0.9342, 0.8955], ["N", 0.7747, 0.3714, 0.7735], ["O", 0.5114, 0.0001, 0.9665], ["Al", 0.0863, 0.3523, 0.7711], ["N", 0.7125, 0.2742, 0.6836], ["B", 0.7596, 0.9545, 0.7005], ["N", 0.2007, 0.8783, 0.9602], ["B", 0.551, 0.6558, 0.8091], ["O", 0.8897, 0.2367, 0.7884], ["N", 0.8613, 0.469, 0.9188], ["B", 0.6807, 0.2753, 0.7523], ["O", 0.3953, 0.9982, 0.7103], ["N", 0.3359, 0.567, 0.9083], ["B", 0.3584, 0.8909, 0.7273], ["B", 0.3254, 0.1595, 0.8429], ["B", 0.9184, 0.3745, 0.9053], ["N", 0.4759, 0.4844, 0.9589], ["Al", 0.9973, 0.3288, 0.6449], ["O", 0.1439, 0.3239, 0.6316], ["Al", 0.0214, 0.6612, 0.6488], ["O", 0.4874, 0.5612, 0.8687], ["N", 0.6933, 0.23, 0.8207], ["O", 0.0314, 0.3597, 0.9183], ["Al", 0.8439, 0.6294, 0.8996], ["B", 0.7718, 0.8335, 0.8925], ["O", 0.5597, 0.6874, 0.7486], ["N", 0.8306, 0.5184, 0.7204], ["B", 0.3846, 0.4863, 0.8922], ["N", 0.5722, 0.278, 0.7341], ["Al", 0.895, 0.3971, 0.7029], ["Al", 0.1692, 0.0906, 0.7685], ["B", 0.2711, 0.9345, 0.8099], ["B", 0.4469, 0.2572, 0.7525], ["B", 0.1207, 0.7424, 0.9021], ["Al", 0.1809, 0.5151, 0.9389], ["N", 0.036, 0.7872, 0.8917], ["O", 0.1991, 0.5236, 0.7807], ["N", 0.9951, 0.3156, 0.7331], ["N", 0.5768, 0.2663, 0.9066], ["Al", 0.5129, 0.6433, 0.653], ["N", 0.8339, 0.9781, 0.7278], ["B", 0.7158, 0.2608, 0.651], ["B", 0.2912, 0.6571, 0.8929], ["B", 0.7492, 0.6048, 0.6564], ["N", 0.7202, 0.4878, 0.8761]]}, "definitions": "The barrier for holes is the channel's valence edge less the insulator's, and that for electrons is the insulator's conduction edge less the channel's. By our own rule, the glass's valence edge passes over one filled level for every 20 anions, which in oxides usually puts it 0.2 to 0.7 eV under the highest, and with nitrogen can put it further. Its conduction edge passes over up to as many empty levels that are spread over fewer than ten atoms.", "run_times": ["r²SCAN and HSE06 on the channel's crystal (8 atoms): 8 s on 16 vCPUs (Intel Xeon).", "melt, quench and vibrations of the glass with PET-MAD, 6 runs (139 atoms): 1,760 to 4,435 s each on 4 vCPUs (AMD EPYC, Intel Xeon).", "r²SCAN relaxation of the glass in the DFT code, 6 runs (139 atoms): 171 to 433 s each on 16 vCPUs (AMD EPYC, Intel Xeon).", "levels of the glass in the DFT code, once with HSE06 and twice with dielectric-dependent PBE0, 6 runs (139 atoms): 123 to 656 s each on 16 vCPUs (AMD EPYC, Intel Xeon).", "melt and quench of the insulator on the channel with PET-MAD, 10 runs (312 atoms): 1,480 to 2,360 s each on 16 vCPUs (AMD EPYC).", "r²SCAN relaxation of the stack in the DFT code, 10 runs (408 atoms): 202 to 533 s each on 16 vCPUs (AMD EPYC, Intel Xeon)."]}